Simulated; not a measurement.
{"formula": "Zn2Ga8Sn", "space_group": "Cmmm", "property": "relaxed structure and formation energy", "method": {"name": "r²SCAN", "program": "dft", "known_error": "On alloys and other crystals with few anions or none in our tests, it missed measured formation enthalpies by 0.05 eV per atom and volumes by 1.5% on average. Its competing phases and elements may have used any of our builds. Put on one zero, their energies agreed within 0.13 meV per atom in nine of ten, but about one magnetic run in fifty ended in another state."}, "notes": ["The values with spin–orbit coupling rest on a further run, with no atom moved. All the others leave it out.", "The hull is built from a list of measured and predicted phases of these elements, in the same method. Most of those were relaxed by a learned potential and then loosely by DFT, which in a few left the potential's cell as it was.", "The states at the Fermi level are averaged over about 0.1 eV.", "A label such as Ga1 counts that element's sites, in the structure's order.", "The formation energy is relative to hcp Zn, α-Ga and grey Sn.", "Our list of phases has no other structure of this formula, so none was compared.", "r²SCAN puts grey tin, the reference for Sn, about 0.1 eV per atom too far below white tin, the metal (against the real difference in Mehl et al., arXiv:2010.07168). So a metal's formation energy can be about 0.1 eV too high for each Sn atom, as our fit to measured intermetallics also finds, with a wide scatter. That changes its energy above the hull only where elemental Sn is a competing phase."], "structure": {"cell": {"a": 8.215, "b": 13.801, "c": 3.91}, "sites": [["Zn", "4i", 0, 0.1524, 0], ["Ga", "4g", 0.1947, 0, 0], ["Ga", "4j", 0, 0.2773, 0.5], ["Ga", "8q", 0.2235, 0.1361, 0.5], ["Sn", "2c", 0.5, 0, 0.5]], "relaxed_in": "r²SCAN", "before_relaxation": {"source": "a calculated one from the Alexandria database", "space_group": "C2/m", "cell": {"a": 8.369, "b": 13.991, "c": 3.982, "beta": 92.53}, "sites": [["Zn", "4g", 0, 0.3446, 0], ["Ga", "4h", 0, 0.2195, 0.5], ["Ga", "4i", 0.3069, 0, 0.9941], ["Ga", "8j", 0.2195, 0.3646, 0.5157], ["Sn", "2c", 0, 0, 0.5]]}}, "values": {"formation_energy_eV_per_atom": 0.124, "energy_above_hull_meV_per_atom": 124, "cohesive_energy_eV_per_atom": 2.51, "band_gap_eV": 0.0, "states_at_fermi_level_per_eV_per_atom": 0.36, "unenhanced_sommerfeld_coefficient_mJ_per_K2_per_mol_of_atoms": 0.86, "density_g_per_cm3": 6.05, "volume_Å3_per_atom": 20.15, "magnetic_order": "none", "formation_energy_with_spin_orbit_eV_per_atom": 0.125, "band_gap_with_spin_orbit_eV": 0.0, "states_at_fermi_level_with_spin_orbit_per_eV_per_atom": 0.37, "dimensions_of_bonding": 3, "is_polar": false, "nearest_neighbours_Å": {"Ga–Ga": 2.57, "Zn–Ga": 2.61, "Ga–Sn": 2.95}, "neighbours": {"Zn": "8 Ga (2 at 2.61, 2 at 2.64 and 4 at 2.69 Å)", "Ga1": "2 Zn at 2.64 Å, 5 Ga (4 at 2.72 and 1 at 3.20 Å) and 2 Sn at 3.18 Å", "Ga2": "4 Ga (2 at 2.57 and 2 at 2.68 Å), 2 Zn at 2.61 Å and 1 Sn at 3.07 Å", "Ga3": "5 Ga (4 at 2.57 to 2.72 and 1 at 3.17 Å), 2 Zn at 2.69 Å and 1 Sn at 2.95 Å", "Sn": "10 Ga (4 at 2.95, 2 at 3.07 and 4 at 3.18 Å)"}, "shortest_distances_of_other_pairs_Å": {"Zn–Zn": 3.91, "Sn–Sn": 3.91}, "lowest_mixture_of_other_formulas": [{"formula": "Ga", "share_of_atoms": 0.727}, {"formula": "Zn", "share_of_atoms": 0.182}, {"formula": "Sn", "share_of_atoms": 0.091}], "energy_above_that_mixture_meV_per_atom": 124}, "notes_on_the_results": {"notes": ["DFT reaches this structure both by itself and after a learned potential has taken the relaxation's first steps. No distortion of lower symmetry was looked for, except any that an order of spins or orbitals brings, so the crystal may be unstable against one.", "The crystal's relaxation began in space group C2/m with 11 atoms in the primitive cell, and ended within 0.03 Å of the higher symmetry of space group Cmmm.", "No moments survive from a start with parallel spins."]}, "run_times": {"relaxation_and_ground_state": ["The learned potential PET-MAD, first guess at the structure, which DFT may not use (11 atoms): 16 s on 4 vCPUs (Intel Xeon).", "r²SCAN single point, 3 runs (11 atoms): from 10 s (144 k-points, light settings) to 27 s (54 k-points, spin-polarised) on 4 vCPUs, summing to 63 s.", "r²SCAN single point (11 atoms, 144 k-points, spin-polarised, light settings): 8 s on 16 vCPUs (Intel Xeon).", "r²SCAN relaxation, 3 runs (11 atoms): from 12 s (64 k-points, 5 steps) to 35 s (384 k-points, 7 steps) on 16 vCPUs, summing to 73 s.", "r²SCAN single point with band energies (11 atoms, 224 k-points, bands at 303 k-points): 22 s on 16 vCPUs (Intel Xeon).", "r²SCAN single point with density of states (11 atoms, 96 k-points, 768-point k-mesh for the density of states): 23 s on 16 vCPUs (Intel Xeon).", "r²SCAN+SOC single point with density of states (11 atoms, 96 k-points, 768-point k-mesh for the density of states): 55 s on 16 vCPUs (Intel Xeon).", "Together these used 54 vCPU-minutes."]}}